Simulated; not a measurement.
{"material": "amorphous SiO₂/largely crystalline HfO₂ with an oxide layer of 75% Na and 25% Ti", "family": "dipole layers between amorphous silica and largely crystalline hafnia", "design": {"dopant": "Ti", "codopant": "Na", "share": 75}, "added_cations_1e14_per_cm2": {"Na": 5.44, "Ti": 1.81}, "method": "Learned potentials made this structure. NEP89 quenched the two films, and PET-MAD relaxed them, and then, with every mass set to 25 u, melted the middle of the stack at 5000 K, held it at 3200 K for 4.5 ps, cooled it to 1400 K in 9 ps and then to 100 K, and relaxed it. r²SCAN at 500 eV (PAW, Γ point, dipole correction) then relaxed it for up to 12 steps, towards 0.12 eV/Å. Atoms tagged 0 stayed where the potentials put them, and those tagged 2 moved as one body. The undoped stacks' and crystalline oxides' values were calculated beforehand in the DFT code, with the same PAW files. A threshold shift is the vacuum step of a blank, which is the same stack with a layer of HfO₂, less this stack's.", "check_against_measurements": "This method missed its check: for six elements, differences between mean shifts were 0.32 V off, where 0.25 was allowed and predicting no change gives 0.44. That supports a large change's direction, and not its size. The other quantities are unchecked. No measured shift was compared for Na. Measured with Ti alone, in other stacks: about +0.25 V for 1 nm of its oxide (Maeng et al., Applied Physics Letters 96, 082905, 2010).", "limits": "There is no silicon channel, gate metal or fixed charge, and the layer was put at the interface by hand. The potentials have no explicit long-range electrostatics. PET-MAD's energies favour large dipoles more than r²SCAN's do, so it probably exaggerates differences between layers. The slab's free faces can set its gap. The melt's height is fixed by an assumed volume for each oxide, which the added thickness mostly repeats.", "note": "This is one small glass. Its step scatters from glass to glass by 0.6 to 1.2 V, depending on the layer, so only the mean of many is a prediction. A state's shares are as the DFT code divides it among the atoms, and another division would give other shares.", "zero_of_the_shifts": "The blank only adds HfO₂ to HfO₂, which should shift nothing, yet its vacuum step lies 0.26 ± 0.05 V from that of the stack with no layer, for an unknown cause. So the zero of these shifts is unsure by about that much, and those from the blank were mostly more negative than the measured ones.", "threshold_shift_of_all_cells_V": {"mean": -1.309, "standard_error": 0.075, "cells": 128, "mean_from_the_stack_with_no_layer": -1.045}, "r2SCAN": {"vacuum_step_hafnia_less_silica_eV": -0.18, "slab_gap_eV": 3.551, "highest_filled_state_shares": {"Si": 0.01, "O": 0.95, "Hf": 0.04, "Ti": 0.0, "Na": 0.0}, "lowest_empty_state_shares": {"Si": 0.01, "O": 0.21, "Hf": 0.01, "Ti": 0.76, "Na": 0.01}, "threshold_shift_V": -1.962, "largest_force_left_eV_per_angstrom": 0.181, "dopants": {"Na": {"effective_coordination_number": 4.18, "oxygen_bond_angstrom": 2.368, "share_of_its_oxygens_on_Si": 0.7, "share_of_its_oxygens_on_Hf": 0.33}, "Ti": {"effective_coordination_number": 4.03, "oxygen_bond_angstrom": 1.847, "share_of_its_oxygens_on_Si": 0.38, "share_of_its_oxygens_on_Hf": 0.5}}, "Si_O_Si_bridges": 42, "oxygens_on_one_Si": 13, "O_O_bonds": 0}, "structure_from_the_learned_potentials": {"cell_angstrom": [10.5, 10.5, 28.0], "elements": "Si Si O O O Si O Si Si O O Si O O Si O O O O O O Si O O Si Si Si Si O O O Si O O O O Si O Si O O O O O Si O O O Si O O Si O Si O O Si O O O Si O Si O O O O O Si O Si O Hf O Hf O O O O O O O O O Hf Hf Hf Hf O O O O O O O Hf Hf Hf O O O O O Hf Hf O O O O Hf O Hf O O O Hf O Hf Hf O Hf O O Hf O O O O Hf Hf Hf O Hf O O O O O Hf O Hf O O O Ti O Na Na Na Na Ti O O Na O O Na O O", "tags": "110100111011100001001011010000100110001000000011011111000101111100111011111111111121212121222112112221222221222212122122121212212121112121111222111111111111111", "positions_angstrom": [[9.014, 5.787, 11.367], [5.666, 7.492, 9.397], [6.332, 1.3, 5.088], [3.557, 3.645, 13.424], [5.314, 8.679, 8.295], [4.929, 1.329, 5.941], [4.597, 9.094, 12.135], [7.245, 3.757, 10.252], [1.666, 9.79, 13.27], [9.841, 3.925, 6.815], [5.701, 3.25, 9.955], [10.085, 10.163, 11.448], [0.053, 10.309, 9.971], [1.359, 10.039, 5.334], [8.41, 9.022, 7.282], [3.289, 8.158, 5.514], [5.456, 6.79, 6.311], [7.538, 5.063, 11.111], [3.045, 9.826, 7.527], [9.927, 9.384, 6.853], [4.394, 6.571, 9.895], [8.284, 3.799, 7.276], [6.257, 0.441, 9.583], [0.465, 9.122, 12.39], [10.483, 0.13, 5.979], [2.766, 9.141, 17.947], [7.74, 1.018, 5.862], [6.879, 6.454, 7.005], [4.402, 2.863, 6.021], [0.426, 1.409, 6.85], [3.669, 10.309, 17.083], [3.821, 6.833, 6.294], [3.861, 0.31, 5.251], [9.143, 1.933, 14.527], [9.305, 6.05, 12.862], [8.003, 7.577, 6.677], [0.567, 2.962, 7.241], [3.082, 6.84, 7.772], [0.916, 4.108, 10.108], [7.867, 2.301, 6.848], [8.279, 9.181, 8.874], [9.19, 0.723, 5.108], [6.716, 6.516, 8.625], [3.444, 5.372, 5.667], [4.472, 10.071, 8.3], [1.948, 3.514, 6.666], [1.066, 2.734, 13.804], [3.71, 10.187, 9.816], [2.856, 9.693, 5.897], [10.058, 1.079, 12.258], [7.583, 2.276, 10.964], [3.352, 5.742, 8.939], [6.545, 8.104, 10.604], [10.486, 1.55, 13.748], [8.104, 3.951, 8.868], [0.556, 2.949, 8.859], [3.469, 4.04, 6.617], [0.925, 0.292, 14.345], [7.447, 10.14, 6.644], [1.693, 5.23, 14.025], [6.044, 1.695, 10.497], [2.594, 0.171, 12.247], [1.98, 3.891, 13.122], [10.041, 4.788, 10.529], [3.98, 4.497, 8.122], [5.157, 0.792, 7.475], [1.939, 5.277, 9.539], [8.519, 9.565, 11.481], [3.984, 10.432, 11.42], [7.414, 4.981, 6.58], [8.117, 8.468, 10.335], [9.036, 7.162, 10.419], [5.56, 3.761, 17.286], [9.52, 8.109, 19.254], [7.623, 1.78, 18.64], [9.97, 5.258, 18.746], [8.794, 0.041, 18.655], [6.233, 3.562, 13.264], [0.759, 6.67, 16.496], [1.107, 9.094, 17.624], [4.968, 1.213, 11.656], [5.598, 5.336, 18.556], [2.396, 9.467, 22.904], [5.818, 7.962, 19.302], [2.393, 2.782, 21.378], [0.74, 3.389, 18.526], [5.893, 8.031, 21.384], [7.493, 8.839, 18.465], [4.144, 6.628, 20.898], [5.764, 2.605, 19.244], [9.395, 9.463, 22.909], [7.643, 9.15, 21.091], [2.393, 1.406, 22.851], [7.111, 9.259, 16.595], [6.962, 1.806, 16.684], [4.146, 0.117, 22.476], [5.669, 0.06, 16.278], [7.937, 5.5, 18.904], [2.394, 6.657, 22.854], [0.644, 9.15, 21.088], [0.647, 6.629, 20.897], [9.419, 2.66, 19.329], [0.644, 3.9, 21.086], [5.894, 2.783, 21.378], [7.645, 0.116, 22.477], [2.391, 4.215, 22.905], [7.642, 6.63, 20.898], [1.139, 3.68, 16.617], [4.143, 1.379, 20.894], [7.644, 5.366, 22.477], [0.646, 1.378, 20.893], [9.394, 2.782, 21.378], [6.449, 4.221, 15.549], [5.895, 4.211, 22.907], [5.998, 0.18, 18.484], [4.143, 5.366, 22.479], [7.645, 1.378, 20.894], [7.238, 2.51, 14.68], [0.645, 5.366, 22.476], [9.394, 6.653, 22.851], [0.345, 10.482, 18.957], [4.144, 3.901, 21.09], [2.385, 7.877, 19.317], [9.394, 8.032, 21.382], [2.562, 10.329, 19.188], [4.147, 9.153, 21.087], [9.394, 1.402, 22.847], [2.317, 5.483, 18.323], [2.395, 8.033, 21.381], [4.071, 1.222, 18.771], [0.645, 0.117, 22.474], [2.461, 8.57, 13.965], [4.078, 6.593, 18.785], [4.31, 2.204, 17.037], [5.893, 9.46, 22.912], [6.112, 0.934, 14.493], [9.395, 4.213, 22.905], [2.504, 2.708, 19.287], [2.086, 5.254, 16.068], [7.602, 3.827, 17.959], [0.636, 6.948, 18.451], [5.895, 1.401, 22.846], [7.645, 3.901, 21.088], [5.891, 6.652, 22.853], [4.265, 8.116, 13.691], [3.668, 7.863, 17.31], [0.247, 7.067, 14.069], [1.552, 9.073, 9.092], [6.66, 10.072, 12.801], [8.718, 1.054, 9.287], [5.014, 4.56, 14.136], [0.648, 1.461, 17.827], [5.173, 8.969, 14.88], [2.15, 1.591, 16.011], [7.782, 6.938, 17.672], [4.915, 6.382, 13.752], [6.572, 7.129, 15.728], [4.101, 4.842, 16.045], [1.667, 3.692, 11.502]]}, "structure_after_r2SCAN": {"cell_angstrom": [10.5, 10.5, 28.0], "elements": "Si Si O O O Si O Si Si O O Si O O Si O O O O O O Si O O Si Si Si Si O O O Si O O O O Si O Si O O O O O Si O O O Si O O Si O Si O O Si O O O Si O Si O O O O O Si O Si O Hf O Hf O O O O O O O O O Hf Hf Hf Hf O O O O O O O Hf Hf Hf O O O O O Hf Hf O O O O Hf O Hf O O O Hf O Hf Hf O Hf O O Hf O O O O Hf Hf Hf O Hf O O O O O Hf O Hf O O O Ti O Na Na Na Na Ti O O Na O O Na O O", "tags": "110100111011100001001011010000100110001000000011011111000101111100111011111111111121212121222112112221222221222212122122121212212121112121111222111111111111111", "positions_angstrom": [[9.008, 5.746, 11.368], [5.675, 7.497, 9.403], [6.332, 1.3, 5.088], [3.693, 3.344, 13.415], [5.314, 8.679, 8.295], [4.929, 1.329, 5.941], [4.53, 8.878, 11.91], [7.264, 3.673, 10.251], [1.779, 9.626, 13.215], [9.841, 3.925, 6.815], [5.732, 3.155, 9.951], [10.246, 9.947, 11.344], [0.163, 10.037, 9.847], [1.359, 10.039, 5.334], [8.41, 9.022, 7.282], [3.289, 8.158, 5.514], [5.456, 6.79, 6.311], [7.575, 4.982, 11.105], [3.045, 9.826, 7.527], [9.927, 9.384, 6.853], [4.397, 6.568, 9.89], [8.284, 3.799, 7.276], [6.276, 0.357, 9.547], [0.623, 8.923, 12.294], [10.483, 0.13, 5.979], [2.877, 8.723, 17.476], [7.74, 1.018, 5.862], [6.879, 6.454, 7.005], [4.402, 2.863, 6.021], [0.426, 1.409, 6.85], [4.06, 9.713, 16.777], [3.821, 6.833, 6.294], [3.861, 0.31, 5.251], [9.326, 1.867, 14.274], [9.105, 6.204, 12.861], [8.003, 7.577, 6.677], [0.567, 2.962, 7.241], [3.082, 6.84, 7.772], [0.978, 4.082, 10.097], [7.867, 2.301, 6.848], [8.279, 9.181, 8.874], [9.19, 0.723, 5.108], [6.716, 6.516, 8.625], [3.444, 5.372, 5.667], [4.472, 10.071, 8.3], [1.948, 3.514, 6.666], [1.204, 2.62, 13.533], [3.686, 10.196, 9.771], [2.856, 9.693, 5.897], [10.256, 0.903, 12.064], [7.654, 2.177, 10.892], [3.348, 5.742, 8.938], [6.627, 8.041, 10.602], [10.662, 1.416, 13.552], [8.104, 3.951, 8.868], [0.556, 2.949, 8.859], [3.469, 4.04, 6.617], [1.02, 0.158, 14.229], [7.447, 10.14, 6.644], [1.951, 5.19, 13.663], [6.086, 1.599, 10.482], [2.671, 0.086, 12.241], [2.195, 3.753, 12.938], [10.148, 4.701, 10.75], [3.98, 4.497, 8.122], [5.157, 0.792, 7.475], [1.89, 5.327, 9.481], [8.671, 9.395, 11.446], [4.013, 10.328, 11.365], [7.414, 4.981, 6.58], [8.203, 8.363, 10.276], [9.087, 7.022, 10.294], [5.836, 3.378, 16.98], [9.542, 7.51, 18.77], [7.927, 1.373, 18.173], [10.187, 4.87, 18.245], [9.095, -0.379, 18.091], [6.33, 3.372, 12.95], [0.805, 6.401, 16.122], [1.213, 8.782, 17.25], [5.018, 1.081, 11.622], [5.866, 4.912, 18.3], [2.639, 9.07, 22.394], [5.981, 7.585, 18.716], [2.637, 2.386, 20.868], [1.092, 3.227, 17.933], [6.137, 7.635, 20.874], [7.739, 8.476, 17.871], [4.387, 6.232, 20.388], [6.003, 2.157, 18.765], [9.639, 9.067, 22.398], [7.887, 8.754, 20.581], [2.637, 1.01, 22.341], [7.475, 8.97, 16.005], [7.224, 1.49, 16.249], [4.389, -0.279, 21.966], [5.966, -0.257, 15.846], [8.172, 5.236, 18.407], [2.638, 6.261, 22.343], [0.888, 8.754, 20.578], [0.89, 6.233, 20.387], [9.824, 2.111, 18.781], [0.887, 3.504, 20.575], [6.138, 2.387, 20.868], [7.889, -0.28, 21.967], [2.635, 3.819, 22.395], [7.886, 6.234, 20.388], [1.548, 3.621, 16.071], [4.386, 0.983, 20.384], [7.888, 4.97, 21.967], [0.89, 0.982, 20.382], [9.638, 2.386, 20.868], [6.682, 3.926, 15.236], [6.139, 3.815, 22.397], [6.362, -0.24, 18.006], [4.387, 4.97, 21.969], [7.889, 0.982, 20.384], [7.401, 2.248, 14.292], [0.888, 4.97, 21.966], [9.638, 6.257, 22.341], [0.62, 10.539, 18.372], [4.388, 3.504, 20.58], [2.75, 7.581, 18.804], [9.638, 7.636, 20.872], [2.686, 10.05, 18.671], [4.391, 8.757, 20.577], [9.638, 1.006, 22.337], [2.409, 5.15, 17.982], [2.639, 7.637, 20.871], [4.29, 0.789, 18.294], [0.889, -0.279, 21.964], [2.582, 8.415, 13.9], [4.405, 6.257, 18.227], [4.632, 1.726, 16.545], [6.137, 9.064, 22.402], [6.352, 0.641, 14.059], [9.638, 3.817, 22.395], [2.771, 2.338, 18.768], [2.423, 5.309, 15.748], [7.874, 3.456, 17.614], [0.801, 6.647, 18.061], [6.139, 1.004, 22.335], [7.888, 3.504, 20.578], [6.135, 6.256, 22.343], [4.339, 7.84, 13.473], [3.511, 7.258, 16.615], [0.434, 6.904, 13.827], [1.673, 8.781, 9.017], [6.683, 9.628, 12.53], [8.91, 0.992, 9.357], [5.195, 4.334, 13.952], [1.035, 1.315, 17.064], [5.409, 8.701, 14.468], [2.608, 1.708, 15.366], [7.886, 6.539, 17.045], [4.985, 6.103, 13.439], [7.74, 6.683, 14.774], [4.398, 4.621, 15.924], [1.942, 3.584, 11.305]]}, "run_times": ["melt and quench of 2 cells with the learned potential PET-MAD, 64 runs (159 atoms): 2,550 to 6,234 s each on 4 vCPUs (AMD EPYC, Intel Xeon).", "r²SCAN relaxation, 128 runs (159 atoms): 99 to 938 s each on 16 vCPUs (AMD EPYC, Intel Xeon).", "HSE06 single point, 4 runs (159 atoms): 542 to 815 s each on 16 vCPUs (AMD EPYC, Intel Xeon)."]}